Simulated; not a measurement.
{"material": "amorphous SiO₂/largely crystalline HfO₂ with an oxide layer of 50% Gd and 50% La, at 10.9×10¹⁴ cations/cm²", "family": "thinner and thicker dipole layers between amorphous silica and largely crystalline hafnia", "design": {"dopant": "Gd", "codopant": "La", "share": 50, "cations": 12}, "added_cations_1e14_per_cm2": {"Gd": 5.44, "La": 5.44}, "method": "Learned potentials made this structure. NEP89 quenched the two films, and PET-MAD relaxed them, and then, with every mass set to 25 u, melted the middle of the stack at 5000 K, held it at 3200 K for 4.5 ps, cooled it to 1400 K in 9 ps and then to 100 K, and relaxed it. r²SCAN in VASP at 420 eV (PAW, Γ point, dipole correction) then relaxed it for up to 12 steps, towards 0.12 eV/Å. Atoms tagged 0 stayed where the potentials put them, and those tagged 2 moved as one body. A threshold shift is the vacuum step of a blank, which is the same stack with a layer of HfO₂, less this stack's. The learned potential is poor for open 4f shells, so it melted Y in place of Gd, and only the DFT relaxation tells the two apart. There Gd is trivalent, with its 4f electrons held in the core, so their levels are left out of the gap. Our DFT code has no PAW file of Eu, Gd or Yb with 4f in the core, so VASP calculated these cells. The undoped ones are our DFT code's. The blank's layer has as many cations as this one. What HSE06 adds to the blank is taken from a blank with eight. No cell was tested for whether bonds still join the silica to the hafnia.", "check_against_measurements": "At this dose the method failed its check. With La, Al and Y, mean shifts from the blank were 0.37 V off, where predicting no shift gives 0.29, though the three came out in the measured order. From the stack with no layer, which wasn't the check's zero, they were 0.20 V off. The measured values were interpolated or scaled from other doses, and the other elements and quantities are unchecked at this one. Measured with Gd alone, in other stacks: about −0.35 V from a cap of unknown dose, though +0.11 V without the gate's silicon overlayer (Caraveo-Frescas et al., Applied Physics Letters, 2012). Measured with La alone, in other stacks: −55 mV for each 10¹⁴/cm² (Suarez-Segovia et al., IEEE Electron Device Letters), and −0.35 V from a cap of unknown dose (Sato et al., VLSI Symposium 2008).", "limits": "There is no silicon channel, gate metal or fixed charge, and the layer was put at the interface by hand. The potentials have no explicit long-range electrostatics. PET-MAD's energies favour large dipoles more than r²SCAN's do, so it probably exaggerates differences between layers. The slab's free faces can set its gap. The melt's height is fixed by an assumed volume for each oxide, which the added thickness mostly repeats.", "note": "This is one small glass. Its step scatters from glass to glass by 0.6 to 1.2 V, depending on the layer, so only the mean of many is a prediction. A state's shares are of its weight inside VASP's PAW spheres, and another division would give other shares.", "zero_of_the_shifts": "The blank only adds HfO₂ to HfO₂, which should shift nothing, yet its vacuum step lies 0.41 ± 0.05 V from that of the stack with no layer, for an unknown cause. So the zero of these shifts is unsure by about that much, and those from the blank were mostly more negative than the measured ones.", "threshold_shift_of_all_cells_V": {"mean": -0.717, "standard_error": 0.077, "cells": 127, "mean_from_the_stack_with_no_layer": -0.307}, "r2SCAN": {"vacuum_step_hafnia_less_silica_eV": -1.156, "slab_gap_eV": 4.168, "highest_filled_state_shares": {"O": 0.93, "Si": 0.0, "Hf": 0.01, "La": 0.03, "Gd": 0.03}, "lowest_empty_state_shares": {"O": 0.16, "Si": 0.0, "Hf": 0.52, "La": 0.32, "Gd": 0.0}, "threshold_shift_V": -0.639, "largest_force_left_eV_per_angstrom": 0.166, "dopants": {"Gd": {"effective_coordination_number": 4.85, "oxygen_bond_angstrom": 2.267, "share_of_its_oxygens_on_Si": 0.43, "share_of_its_oxygens_on_Hf": 0.5}, "La": {"effective_coordination_number": 5.29, "oxygen_bond_angstrom": 2.421, "share_of_its_oxygens_on_Si": 0.45, "share_of_its_oxygens_on_Hf": 0.48}}, "Si_O_Si_bridges": 39, "oxygens_on_one_Si": 18, "O_O_bonds": 0}, "structure_from_the_learned_potentials": {"cell_angstrom": [10.5, 10.5, 32.0], "elements": "O O O O O O O O O O Si O O Si O Si O Si Si Si O O Si O Si Si O O O O O O O O O Si Si Si Si O O O O Si Si Si Si O O O O O O Si O Si Si Si O Si Si O O O Si O O O O O O O O O Hf O O Hf O O O O Hf Hf O Hf Hf O O O O O O O Hf Hf Hf O O O Hf O O O O Hf O O O O O Hf Hf O O O O Hf O O O Hf Hf O O Hf Hf O O O Hf O Hf O O Hf Hf O Hf O Hf O O O La Gd La O O La O O O Gd O Gd O La O O O O O Gd Gd Gd O O O La O La O O", "tags": "111111010110011001101100110001111110100000001100101011010100010101000000212212122222111121121111122112211112221212222211212122112222211111212211111111111111111111111111111111", "positions_angstrom": [[2.009, 5.492, 12.158], [4.073, 6.346, 13.513], [9.328, 9.778, 13.831], [0.672, 0.8, 10.885], [10.049, 3.502, 10.824], [0.15, 3.916, 17.999], [4.453, 9.65, 7.251], [8.556, 7.92, 16.114], [8.537, 1.467, 6.803], [9.549, 5.894, 11.78], [3.577, 5.445, 12.251], [7.376, 3.233, 5.49], [0.946, 4.693, 7.492], [2.988, 2.848, 13.114], [5.7, 0.171, 11.088], [6.876, 3.673, 9.413], [5.668, 2.308, 7.015], [5.682, 9.292, 11.952], [0.827, 2.448, 10.774], [7.638, 4.477, 6.531], [7.652, 4.588, 10.493], [6.953, 2.115, 9.911], [7.037, 1.801, 6.275], [3.736, 7.984, 9.31], [8.425, 10.382, 12.655], [10.171, 10.26, 10.085], [4.227, 7.091, 6.904], [0.634, 2.072, 7.083], [2.06, 8.692, 7.385], [8.987, 5.149, 14.569], [4.15, 3.898, 12.546], [4.309, 5.918, 10.912], [9.054, 9.862, 11.192], [7.905, 1.373, 12.736], [7.081, 3.357, 15.265], [10.15, 5.696, 7.515], [7.558, 4.887, 15.235], [1.544, 3.213, 7.821], [5.978, 0.838, 9.662], [6.539, 0.26, 5.898], [0.088, 8.867, 9.217], [5.784, 6.479, 8.88], [7.687, 3.846, 8.029], [4.573, 2.698, 8.141], [5.016, 6.255, 14.808], [4.89, 7.111, 10.045], [0.469, 8.68, 7.635], [9.09, 5.178, 6.39], [5.852, 8.026, 10.96], [5.279, 3.87, 9.055], [7.11, 9.319, 12.769], [10.352, 9.984, 6.859], [1.842, 2.634, 12.012], [8.054, 6.958, 17.29], [9.738, 0.863, 8.99], [1.432, 0.797, 16.824], [5.798, 6.813, 7.273], [9.28, 4.959, 10.499], [4.536, 1.378, 9.097], [9.944, 0.983, 7.389], [3.575, 8.362, 7.721], [6.531, 5.826, 14.262], [6.461, 5.6, 6.444], [3.898, 1.659, 13.679], [6.073, 9.755, 7.114], [2.091, 0.518, 18.332], [9.519, 5.755, 9.009], [6.605, 8.215, 6.962], [3.15, 3.108, 7.48], [6.627, 10.364, 8.53], [1.504, 2.949, 9.409], [10.481, 7.232, 7.118], [4.694, 1.34, 24.693], [2.187, 3.645, 14.301], [1.192, 8.061, 26.082], [1.189, 9.315, 24.499], [7.991, 0.473, 19.447], [6.44, 5.477, 24.982], [6.176, 7.811, 21.625], [1.194, 6.59, 24.695], [6.44, 4.102, 26.452], [8.188, 9.317, 24.5], [9.941, 5.478, 24.982], [4.693, 2.81, 26.084], [6.112, 0.81, 15.19], [0.567, 1.381, 21.778], [8.253, 4.24, 22.455], [9.837, 5.55, 22.933], [8.191, 6.593, 24.692], [6.504, 10.436, 22.89], [2.063, 2.67, 22.32], [1.194, 4.064, 24.502], [4.812, 3.845, 21.42], [3.257, 2.082, 20.068], [4.092, 0.396, 19.002], [4.875, 9.413, 22.18], [1.686, 2.941, 18.883], [2.943, 1.662, 26.51], [2.941, 4.103, 26.461], [3.325, 0.249, 22.731], [7.38, 7.036, 20.19], [9.936, 1.663, 26.51], [2.943, 6.914, 26.51], [10.037, 3.176, 22.064], [8.755, 8.403, 20.696], [2.781, 4.183, 16.167], [2.993, 5.303, 22.815], [6.441, 9.354, 26.458], [8.192, 1.345, 24.684], [4.691, 6.592, 24.691], [1.227, 4.446, 20.225], [9.939, 0.227, 24.983], [4.825, 5.901, 21.969], [6.44, 6.911, 26.509], [9.941, 6.913, 26.508], [4.697, 9.316, 24.497], [4.688, 4.065, 24.501], [2.941, 0.228, 24.982], [0.978, 6.874, 21.587], [8.262, 5.323, 20.752], [1.19, 1.34, 24.699], [3.94, 2.128, 21.961], [4.693, 8.061, 26.082], [7.535, 2.69, 21.4], [2.942, 9.354, 26.451], [8.191, 2.811, 26.078], [2.29, 8.164, 20.844], [5.147, 1.8, 18.05], [8.191, 4.069, 24.496], [6.446, 1.66, 26.507], [8.19, 8.062, 26.083], [9.94, 4.105, 26.454], [6.444, 0.225, 24.982], [3.672, 7.703, 22.22], [6.535, 5.365, 22.884], [1.151, 4.74, 22.186], [7.537, 0.764, 21.34], [5.354, 0.791, 20.878], [1.191, 2.813, 26.087], [4.005, 9.235, 20.214], [2.942, 5.475, 24.987], [9.936, 9.354, 26.455], [9.444, 0.386, 22.466], [0.189, 1.78, 19.891], [4.522, 7.445, 18.003], [0.772, 6.181, 18.144], [10.065, 9.832, 19.048], [0.995, 9.741, 21.086], [1.933, 10.318, 15.656], [4.246, 9.983, 15.042], [4.465, 9.219, 12.931], [5.422, 5.951, 19.953], [0.153, 7.384, 14.101], [9.101, 3.701, 19.452], [4.96, 7.62, 15.641], [5.23, 3.704, 19.234], [10.32, 0.558, 16.942], [9.841, 8.17, 22.617], [1.926, 2.358, 16.745], [4.539, 5.042, 15.796], [3.204, 4.211, 18.192], [9.043, 6.38, 18.471], [0.431, 8.293, 17.617], [6.145, 2.214, 13.612], [0.617, 5.354, 13.762], [0.01, 8.976, 15.546], [2.495, 7.156, 19.166], [1.558, 5.652, 16.099], [4.542, 9.648, 17.524], [7.192, 1.523, 17.072], [6.929, 7.685, 18.292], [8.524, 7.324, 13.347], [7.335, 5.622, 16.674], [7.278, 3.371, 18.47]]}, "structure_after_r2SCAN": {"cell_angstrom": [10.5, 10.5, 32.0], "elements": "O O O O O O O O O O Si O O Si O Si O Si Si Si O O Si O Si Si O O O O O O O O O Si Si Si Si O O O O Si Si Si Si O O O O O O Si O Si Si Si O Si Si O O O Si O O O O O O O O O Hf O O Hf O O O O Hf Hf O Hf Hf O O O O O O O Hf Hf Hf O O O Hf O O O O Hf O O O O O Hf Hf O O O O Hf O O O Hf Hf O O Hf Hf O O O Hf O Hf O O Hf Hf O Hf O Hf O O O La Gd La O O La O O O Gd O Gd O La O O O O O Gd Gd Gd O O O La O La O O", "tags": "111111010110011001101100110001111110100000001100101011010100010101000000212212122222111121121111122112211112221212222211212122112222211111212211111111111111111111111111111111", "positions_angstrom": [[1.938, 5.422, 12.043], [3.945, 6.3, 13.476], [9.314, 9.734, 13.839], [0.694, 0.786, 10.856], [10.024, 3.489, 10.802], [0.143, 3.862, 18.079], [4.453, 9.65, 7.251], [8.508, 7.875, 16.077], [8.537, 1.467, 6.803], [9.522, 5.871, 11.788], [3.504, 5.4, 12.19], [7.376, 3.233, 5.49], [0.946, 4.693, 7.492], [2.936, 2.823, 13.128], [5.696, 0.164, 11.085], [6.876, 3.673, 9.413], [5.668, 2.308, 7.015], [5.674, 9.286, 11.953], [0.809, 2.439, 10.765], [7.638, 4.477, 6.531], [7.64, 4.592, 10.492], [6.953, 2.115, 9.91], [7.037, 1.801, 6.275], [3.736, 7.984, 9.31], [8.435, 10.367, 12.66], [10.175, 10.254, 10.082], [4.227, 7.091, 6.904], [0.634, 2.072, 7.083], [2.06, 8.692, 7.385], [8.879, 5.137, 14.556], [4.082, 3.856, 12.501], [4.29, 5.895, 10.891], [9.059, 9.869, 11.191], [7.946, 1.368, 12.753], [6.987, 3.352, 15.244], [10.15, 5.696, 7.515], [7.441, 4.893, 15.214], [1.544, 3.213, 7.821], [5.978, 0.838, 9.662], [6.539, 0.26, 5.898], [0.088, 8.867, 9.217], [5.784, 6.479, 8.88], [7.687, 3.846, 8.029], [4.573, 2.698, 8.141], [4.896, 6.226, 14.764], [4.879, 7.097, 10.046], [0.469, 8.68, 7.635], [9.09, 5.178, 6.39], [5.833, 8.008, 10.974], [5.279, 3.87, 9.055], [7.111, 9.32, 12.753], [10.352, 9.984, 6.859], [1.758, 2.614, 12.058], [7.98, 6.945, 17.27], [9.738, 0.863, 8.99], [1.394, 0.798, 16.844], [5.798, 6.813, 7.273], [9.269, 4.953, 10.492], [4.536, 1.378, 9.097], [9.944, 0.983, 7.389], [3.575, 8.362, 7.721], [6.416, 5.806, 14.223], [6.461, 5.6, 6.444], [3.838, 1.627, 13.691], [6.073, 9.755, 7.114], [2.079, 0.505, 18.342], [9.519, 5.755, 9.009], [6.605, 8.215, 6.962], [3.15, 3.108, 7.48], [6.627, 10.364, 8.53], [1.504, 2.949, 9.409], [10.481, 7.232, 7.118], [4.725, 1.313, 24.699], [2.168, 3.649, 14.318], [1.223, 8.034, 26.089], [1.22, 9.288, 24.505], [8.089, 0.619, 19.476], [6.471, 5.45, 24.988], [6.207, 7.797, 21.618], [1.225, 6.563, 24.701], [6.471, 4.075, 26.458], [8.219, 9.29, 24.506], [9.972, 5.452, 24.988], [4.724, 2.783, 26.09], [6.108, 0.776, 15.167], [0.59, 1.388, 21.868], [8.284, 4.266, 22.473], [9.866, 5.533, 22.95], [8.222, 6.566, 24.698], [6.522, 10.419, 22.914], [2.122, 2.658, 22.323], [1.226, 4.037, 24.509], [4.835, 3.819, 21.455], [3.32, 2.066, 20.049], [4.07, 0.34, 18.992], [4.916, 9.369, 22.201], [1.702, 2.925, 18.932], [2.974, 1.635, 26.516], [2.972, 4.076, 26.467], [3.37, 0.237, 22.751], [7.387, 6.991, 20.154], [9.968, 1.636, 26.516], [2.974, 6.887, 26.516], [10.084, 3.168, 22.106], [8.743, 8.382, 20.664], [2.686, 4.192, 16.195], [3.022, 5.288, 22.837], [6.472, 9.327, 26.464], [8.223, 1.318, 24.69], [4.722, 6.565, 24.697], [1.298, 4.422, 20.264], [9.97, 0.2, 24.989], [4.853, 5.867, 21.99], [6.471, 6.884, 26.515], [9.972, 6.886, 26.514], [4.728, 9.289, 24.504], [4.72, 4.038, 24.507], [2.972, 0.201, 24.988], [1.012, 6.833, 21.592], [8.283, 5.293, 20.748], [1.221, 1.313, 24.705], [3.976, 2.085, 21.947], [4.724, 8.034, 26.088], [7.582, 2.676, 21.477], [2.973, 9.327, 26.457], [8.222, 2.784, 26.085], [2.324, 8.144, 20.887], [5.166, 1.695, 18.049], [8.222, 4.042, 24.503], [6.477, 1.633, 26.513], [8.222, 8.035, 26.09], [9.971, 4.078, 26.46], [6.475, 0.198, 24.988], [3.714, 7.67, 22.235], [6.566, 5.354, 22.9], [1.189, 4.723, 22.208], [7.531, 0.762, 21.36], [5.412, 0.777, 20.88], [1.222, 2.786, 26.093], [3.996, 9.261, 20.278], [2.973, 5.448, 24.993], [9.967, 9.328, 26.461], [9.458, 0.369, 22.486], [0.276, 1.751, 19.975], [4.488, 7.355, 17.974], [0.727, 6.146, 18.259], [10.102, 9.852, 19.107], [1.008, 9.685, 21.154], [1.908, 10.317, 15.677], [4.212, 9.964, 15.067], [4.472, 9.22, 12.95], [5.438, 5.938, 19.977], [0.116, 7.329, 14.058], [9.064, 3.509, 19.516], [4.852, 7.598, 15.595], [5.202, 3.651, 19.233], [10.281, 0.56, 16.981], [9.853, 8.168, 22.594], [1.882, 2.358, 16.767], [4.433, 5.03, 15.776], [3.193, 4.191, 18.188], [8.95, 6.357, 18.452], [0.354, 8.27, 17.684], [6.108, 2.177, 13.558], [0.529, 5.283, 13.678], [0.025, 8.906, 15.556], [2.513, 7.16, 19.203], [1.504, 5.681, 16.18], [4.434, 9.561, 17.536], [7.215, 1.53, 17.036], [6.883, 7.699, 18.288], [8.47, 7.317, 13.356], [7.203, 5.637, 16.652], [7.249, 3.36, 18.436]]}, "run_times": ["melt and quench of 2 cells with the learned potential PET-MAD, 64 runs (174 atoms): 2,532 to 4,941 s each on 4 vCPUs (AMD EPYC, Intel Xeon).", "r²SCAN relaxation in VASP, 127 runs (174 atoms): 2,236 to 8,205 s each on 16 vCPUs (AMD EPYC, Intel Xeon).", "HSE06 single point in VASP, 4 runs (174 atoms): 1,864 to 2,504 s each on 16 vCPUs (AMD EPYC, Intel Xeon)."]}